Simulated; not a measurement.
{"formula": "RbPdRu2O8", "space_group": "C2/m", "property": "effective masses", "method": {"name": "r²SCAN without spin–orbit coupling or phonons, as the bare bands' conductivity masses, averaged over each edge's carriers at 300 K", "program": "The DFT code and BoltzTraP2 26.3.1", "known_error": "We have no test on magnets, whose masses depend strongly on the functional."}, "notes": ["A carrier's mass is the harmonic mean over directions.", "The distance to the next band is the least at one k-point, among the states within 0.1 eV of the edge.", "The moments are held in their order, which a real crystal may have lost at 300 K. Another order, even of nearly the same energy, can halve or double a heavy mass.", "Values are capped at 50 mₑ. A heavier mass is only rough, and the interpolation's noise can make it far too light.", "The remaining notes are on the crystal's structure and ground state.", "r²SCAN can choose the wrong magnetic order, or give one to a crystal that really has none."], "caution": "Some of these results are doubtful; see the notes after them.", "values": {"electron_mass_mₑ": 2.1, "electron_masses_by_direction_mₑ": {"along a": 1.1, "along b": 1.9, "normal to the ab plane": "over 50"}, "electron_density_of_states_mass_mₑ": 3.4, "effective_density_of_conduction_states_at_300_K_per_cm3": 1.6e+20, "distance_to_the_next_conduction_band_of_its_spin_eV": 0.22, "hole_mass_mₑ": 1.9, "hole_masses_by_direction_mₑ": {"along a": 1.1, "along b": 1.5, "normal to the ab plane": 46}, "hole_density_of_states_mass_mₑ": 5.8, "effective_density_of_valence_states_at_300_K_per_cm3": 3.5e+20, "distance_to_the_next_valence_band_of_its_spin_eV": 0.12}, "structure": {"cell": {"a": 8.166, "b": 5.922, "c": 8.052, "beta": 101.93}, "sites": [["Rb", "2a", 0, 0, 0], ["Pd", "2c", 0, 0, 0.5], ["Ru", "4i", 0.407, 0, 0.7093], ["O", "4i", 0.2481, 0, 0.5183], ["O", "4i", 0.3209, 0, 0.8876], ["O", "8j", 0.0222, 0.2527, 0.693]], "relaxed_in": "r²SCAN", "starting_structure": "a calculated one from the Alexandria database"}, "ground_state": {"method": "r²SCAN", "program": "dft", "energy_above_hull_meV_per_atom": 88, "magnetic_order": "antiferromagnetic"}, "notes_on_the_results": {"notes": ["Electrons: 1.08 mₑ along a, 1.93 along b and over 97 normal to the ab plane, with a harmonic mean of 2.07. Their density-of-states mass, with all bands and valleys, is 3.42 mₑ. At the edge's own wavevector, the next band of its spin lies 0.44 eV higher. Among the states within 0.1 eV of the edge, that vertical distance falls to about 0.22 eV.", "The gap of these bands, 0.11 eV, is well under HSE06's, 1.14, but HSE06 can overstate the gaps of such compounds, so either may be the nearer.", "The real crystal may be a metal, without these band edges.", "The magnetic cell is twice as large as the crystal's primitive cell. That folds the bands, so the next band can be the same one, brought from another wavevector.", "The remaining notes are on the crystal's structure and ground state.", "Without a U, the gap in r²SCAN of a compound with moments on an open d shell can be several times too narrow.", "The ground state leaves out spin–orbit coupling, which is strong on Ru, and can change or remove the moments, and with them the order and any gap."]}, "run_times": {"this_property": ["r²SCAN single point with band energies, 6 runs (24 atoms, 120 k-points, spin-polarised): from 18 s (bands at 2 k-points) to 2.4 min (bands at 320 k-points) on 16 vCPUs (Intel Xeon), summing to 8.1 min.", "BoltzTraP2, band interpolation and Boltzmann transport (24 atoms, 12 bands, 555 irreducible k-points): 7 s on 4 vCPUs (Intel Xeon).", "Together these used 2.2 vCPU-hours."]}}